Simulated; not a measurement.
{"formula": "SrMgAgSn2", "space_group": "I-4m2", "property": "orbital make-up of the electronic states", "method": {"name": "r²SCAN, with Löwdin's projections of the states", "program": "our DFT code", "known_error": "In our tests on 61 crystals, our DFT code and VASP agreed within 0.05 eV on a centre and 1 point on a share nine times in ten, but another choice of orbitals often changes a share by 10 to 60% of itself, and typically moves a centre by 0.1 eV, or by 0.3 for an early metal's d and 0.7 for a metal's p."}, "notes": ["Our DFT code projects the states on free atoms' orbitals, made orthogonal by Löwdin's method, and our own script averages over energy, so counts and shares are approximate.", "A shell's centre is the mean energy of the middle 80% of its filled states, over all its element's atoms, and its marks are the means around their 10% and 90% points. Its count includes its share of the bonds, so a formally empty shell has one too.", "Energies are from the Fermi level, and states are counted down to −12 eV, or −17 for Sn 5s and Sn 5p. A shell may have gaps between its marks, so its centre is a mean and needn't be a level. Weight in a distant band can pull a mark far out, and the centre too.", "Densities of states are of both spins, and are converged to about 5%, except beside narrow peaks and in dips. Those at the Fermi level are averaged over about 0.1 eV, so beside a steep edge they take in its tail.", "The rest of the states lies in shells that aren't named, such as most elements' outer s, or in no orbital, as between the atoms. Most metals' empty p shells aren't projected on, so their neighbours' counts and shares take in part of that weight.", "The empty d shell of Sr is projected on for the shares, and not for the counts.", "The d shell of Sr is wide enough to take in part of the neighbours' states, so its weight at the Fermi level can be too high.", "These states are calculated without spin–orbit coupling, which would split Sn 5p."], "structure": {"cell": {"a": 4.648, "c": 12.288}, "sites": [["Sr", "2a", 0, 0, 0], ["Mg", "2c", 0, 0.5, 0.25], ["Ag", "2d", 0, 0.5, 0.75], ["Sn", "4e", 0, 0, 0.3848]], "relaxed_in": "r²SCAN", "starting_structure": "a calculated one from the Open Quantum Materials Database"}, "values": {"filled_shells": {"Ag 4d": {"electrons_per_atom": 9.8, "centre_eV": -5.04, "lower_mark_eV": -5.4, "upper_mark_eV": -4.2}, "Sn 5s": {"electrons_per_atom": 1.6, "centre_eV": -7.63, "lower_mark_eV": -9.1, "upper_mark_eV": -3.1}, "Sn 5p": {"electrons_per_atom": 3.7, "centre_eV": -2.36, "lower_mark_eV": -5.4, "upper_mark_eV": -0.7}}, "states_at_the_fermi_level_per_eV_per_atom": 0.22, "mean_states_per_eV_per_atom_in_ranges_from_the_fermi_level": {"−1.5 to 0 eV": 0.43, "−0.3 to 0 eV": 0.23, "0 to 0.3 eV": 0.21, "0 to 1.5 eV": 0.31}, "shares_at_the_fermi_level_percent": {"Sn 5p": 65, "Sr 4d": 17, "Ag 4d": 4, "Sn 5s": 4, "the rest": 10}, "states_at_the_fermi_level_per_eV_per_atom_of_its_element": {"Sr 4d": 0.19, "Ag 4d": 0.05, "Sn 5s": 0.022, "Sn 5p": 0.36}}, "ground_state": {"method": "r²SCAN", "program": "our DFT code", "energy_above_hull_meV_per_atom": 0, "magnetic_order": "none"}, "notes_on_the_results": {"notes": ["Within 1.5 eV of the Fermi level the density of states, per eV and atom and averaged over about 0.1 eV, is highest (0.71) at −1.45 eV. Within 1.5 eV of the Fermi level it is lowest (0.20) at +0.35 eV."]}, "run_times": {"this_property": ["Our DFT code, r²SCAN single point with density of states, 2 runs (5 atoms, 8×8×8 k-mesh, 15×15×15 k-mesh for the density of states): 49 to 50 s each on 4 vCPUs (AMD EPYC).", "Of these, the runs added for the analysis of the shells (methods run: r²SCAN) used 3.3 vCPU-minutes.", "Of these, the runs added for the analysis of the Fermi level (methods run: r²SCAN) used 3.3 vCPU-minutes.", "A calculation may also rest on runs that weren't added for it."]}}